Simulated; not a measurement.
{"formula": "SmSbTe", "space_group": "P4/nmm", "property": "surface energy and work function", "of": {"face": "(0 0 1)", "termination": "Te, with Sm at 0.95 Å beneath it as cut"}, "method": {"name": "r²SCAN+rVV10 on a slab", "program": "our DFT code", "known_error": "In our r²SCAN tests, work functions were 0.2 eV too low on average and up to 0.7 (37 faces of 16 crystals), and five elements' mean surface energies within 21% of measurement; compounds' are untested."}, "notes": ["The surface stress is rough: in our test on one face of a metal, it went from 0.8 to 1.9 N/m with the mesh and the thickness.", "The cut breaks 10.9 Sm–Te (3.28 Å) bonds per nm², for the two new faces together.", "The slab is bare and stoichiometric. A learned potential (PET-OMat) chose its cut and starting positions, from which r²SCAN+rVV10 relaxed it. A reconstruction may have been missed, and no other thickness was tried.", "The values leave out spin–orbit coupling.", "The remaining notes are on the crystal's structure and ground state.", "Sm is calculated as trivalent, with its 4f electrons held in the core, so their moment and levels are left out. Its PAW file is pslibrary's, regenerated with an added f projector that was set by agreement with VASP.", "Sm's empty 4f level may really lie below the conduction band, and narrow the gap.", "The ground state's values with spin–orbit coupling are our DFT code's without it, plus the changes that VASP finds in r²SCAN, since our DFT code can't add it with our PAW files that hold 4f electrons in the core."], "structure": {"origin_choice": 2, "cell": {"a": 4.285, "c": 9.423}, "sites": [["Sm", "2c", 0.25, 0.25, 0.2758], ["Sb", "2a", 0.75, 0.25, 0], ["Te", "2c", 0.25, 0.25, 0.6234]], "relaxed_in": "r²SCAN+rVV10", "starting_structure": "a calculated one from the Materials Project", "slab": {"atoms": 12, "thickness_A": 18.8, "surface_cell": {"a": 4.29, "b": 4.29, "gamma": 90.0}}}, "values": {"surface_energy_J_per_m2": 0.5, "work_function_eV": 5.6, "tensile_surface_stress_averaged_over_directions_N_per_m": 1.9, "outer_atoms_move_out_from_slab_middle_A": {"Te": 0.06}}, "ground_state": {"method": "r²SCAN+rVV10", "program": "our DFT code", "energy_above_hull_meV_per_atom": 0, "magnetic_order_without_4f_moments": "none"}, "run_times": {"this_property": ["The learned potential PET-OMat, first guess at the structure, which DFT may not use (6 atoms): 11 s on 4 vCPUs (AMD EPYC).", "The learned potential PET-OMat, screening and relaxations of candidate slabs, 3 runs (at most 128 atoms): from 35 s (1 face) to 1.8 min (12 faces) on 16 vCPUs, summing to 3.0 min.", "Our DFT code, r²SCAN+rVV10 relaxation in a fixed cell, 4 runs (cell with vacuum): from 14 s (12 atoms, 81 k-points, 4 steps) to 2.4 min (48 atoms, 20 k-points, 6 steps) on 16 vCPUs (AMD EPYC), summing to 4.5 min.", "Our DFT code, r²SCAN+rVV10 single point, 6 runs: from 12 s (12 atoms, 169 k-points, cell with vacuum) to 2.6 min (48 atoms, 42 k-points, cell with vacuum) on 16 vCPUs (AMD EPYC), summing to 4.9 min.", "Our DFT code, r²SCAN+rVV10 single point, 2 runs (6 atoms): 17 s (1,183 k-points) and 30 s (1,248 k-points) on 4 vCPUs (AMD EPYC).", "Our DFT code, r²SCAN+rVV10 single point with band energies, 2 runs (24 atoms, 78 k-points, bands at 21 k-points, cell with vacuum): 50 to 63 s each on 16 vCPUs (AMD EPYC).", "Together these used 3.9 vCPU-hours.", "These runs were for 4 cuts of its faces together."]}}